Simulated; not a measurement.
{"formula": "LaGdNi4In2", "space_group": "Pmm2", "property": "magnetic ground state among collinear orders", "method": {"name": "r²SCAN", "program": "dft", "known_error": "On compounds whose moments are Gd's in our tests, it told rightly whether a magnet has a net moment or is an antiferromagnet in 74 of 88, and gave a net moment to 14 of the 68 antiferromagnets. Its competing phases and elements may have used any of our builds. Put on one zero, their energies agreed within 0.13 meV per atom in nine of ten, but about one magnetic run in fifty ended in another state."}, "notes": ["The moments are spins alone, and a site's is that within a sphere whose radius is about 0.4 of its atom's shortest bond.", "A label such as Ni1 counts that element's sites, in the structure's order.", "The polarisation is averaged over about 0.1 eV.", "r²SCAN can choose the wrong magnetic order in a metal."], "caution": "Some of these results are doubtful; see the notes after them.", "values": {"magnetic_order": "ferromagnetic", "kind_of_order_is_decided_in_this_method": false, "net_moment_μB_per_formula_unit": 7.14, "magnetisation_T": 0.56, "site_moments_μB": {"Gd": 7.03, "Ni1": -0.04, "Ni2": -0.04, "Ni3": -0.08}, "spin_polarisation_at_fermi_level_percent": 3, "list_of_orders": [{"order": "parallel spins", "energy_meV_per_magnetic_atom": 0}, {"order": "spins opposed in none of the Gd–Gd pairs at 4.06 Å, all at 5.19 Å and all at 7.07 Å", "energy_meV_per_magnetic_atom": 0.2}, {"order": "spins opposed in none of the Gd–Gd pairs at 4.06 Å, all at 5.19 Å and none at 7.07 Å", "energy_meV_per_magnetic_atom": 0.4}, {"order": "spins opposed in none of the Gd–Gd pairs at 4.06 Å, none at 5.19 Å and all at 7.07 Å", "energy_meV_per_magnetic_atom": 1.0}, {"order": "spins opposed in all of the Gd–Gd pairs at 4.06 Å, none at 5.19 Å and all at 7.07 Å", "energy_meV_per_magnetic_atom": 1.9}]}, "structure": {"cell": {"a": 4.048, "b": 5.19, "c": 7.079}, "sites": [["La", "1a", 0, 0, 0], ["Gd", "1b", 0, 0.5, 0.4642], ["Ni", "1a", 0, 0, 0.6228], ["Ni", "1b", 0, 0.5, 0.8432], ["Ni", "2h", 0.5, 0.2581, 0.7267], ["In", "1c", 0.5, 0, 0.3928], ["In", "1d", 0.5, 0.5, 0.0827]], "relaxed_in": "r²SCAN", "starting_structure": "a calculated one from the Open Quantum Materials Database"}, "ground_state": {"method": "r²SCAN", "program": "dft", "energy_above_hull_meV_per_atom": 13}, "notes_on_the_results": {"notes": ["By their coarse meshes of k-points, the list's energies can be several meV off.", "The magnetic order is undecided, since the lowest states are too close to rank with confidence. One of them has opposed spins and no net moment, and the values are for another.", "This is the lowest state found from eight collinear starts. The list's distances and energies, per Gd, are from rougher runs with fewer k-points, on the structure relaxed from parallel spins. With the two compared states relaxed and with the full k-points, the best other state lies 1.4 meV per Gd higher. The list leaves out further states, from +3.1 up."]}}